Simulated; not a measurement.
{"formula": "Ti4MnCo5", "space_group": "P4/mmm", "property": "orbital make-up of the electronic states", "method": {"name": "r²SCAN, with Löwdin's projections of the states", "program": "our DFT code", "known_error": "In our tests on 61 crystals, our DFT code and VASP agreed within 0.05 eV on a centre and 1 point on a share nine times in ten, but another choice of orbitals often changes a share by 10 to 60% of itself, and typically moves a centre by 0.1 eV, or by 0.3 for an early metal's d and 0.7 for a metal's p."}, "notes": ["Our DFT code projects the states on free atoms' orbitals, made orthogonal by Löwdin's method, and our own script averages over energy, so counts and shares are approximate.", "A shell's centre is the mean energy of the middle 80% of its filled states, over all its element's atoms, and its marks are the means around their 10% and 90% points. Its count includes its share of the bonds, so a formally empty shell has one too.", "Energies are from the Fermi level, and states are counted down to −12 eV, or −17 for Ti 3d. A shell may have gaps between its marks, so its centre is a mean and needn't be a level. Weight in a distant band can pull a mark far out, and the centre too.", "Densities of states are of both spins, and are converged to about 5%, except beside narrow peaks and in dips. Those at the Fermi level are averaged over about 0.1 eV, so beside a steep edge they take in its tail.", "The rest of the states lies in shells that aren't named, such as most elements' outer s, or in no orbital, as between the atoms. Most metals' empty p shells aren't projected on, so their neighbours' counts and shares take in part of that weight.", "The remaining notes are on the crystal's structure and ground state.", "r²SCAN puts the magnetic metals Cr, Fe and Co too low in energy beside many of their compounds, so one that has been made can seem unstable, most of all where that element is among its competing phases.", "r²SCAN can give a metal moments that are too large, or that the real one lacks, and can choose the wrong order."], "values": {"filled_shells": {"Ti 3d": {"electrons_per_atom": 2.9, "centre_eV": -2.39, "lower_mark_eV": -4.2, "upper_mark_eV": -0.7}, "Mn 3d": {"electrons_per_atom": 5.7, "centre_eV": -2.37, "lower_mark_eV": -4.2, "upper_mark_eV": -1.0}, "Co 3d": {"electrons_per_atom": 7.8, "centre_eV": -2.48, "lower_mark_eV": -4.0, "upper_mark_eV": -1.2}}, "states_at_the_fermi_level_per_eV_per_atom": 0.44, "mean_states_per_eV_per_atom_in_ranges_from_the_fermi_level": {"−1.5 to 0 eV": 0.9, "−0.3 to 0 eV": 0.38, "0 to 0.3 eV": 0.51, "0 to 1.5 eV": 1.07}, "shares_at_the_fermi_level_percent": {"Ti 3d": 54, "Co 3d": 19, "Mn 3d": 4, "the rest": 23}, "states_at_the_fermi_level_per_eV_per_atom_of_its_element": {"Ti 3d": 0.6, "Mn 3d": 0.17, "Co 3d": 0.16}}, "structure": {"cell": {"a": 2.978, "c": 14.717}, "sites": [["Ti", "2g", 0, 0, 0.1934], ["Ti", "2g", 0, 0, 0.3978], ["Mn", "1a", 0, 0, 0], ["Co", "1d", 0.5, 0.5, 0.5], ["Co", "2h", 0.5, 0.5, 0.099], ["Co", "2h", 0.5, 0.5, 0.2973]], "relaxed_in": "r²SCAN", "starting_structure": "a calculated one from the Alexandria database"}, "ground_state": {"method": "r²SCAN", "program": "our DFT code", "energy_above_hull_meV_per_atom": 19, "magnetic_order": "ferromagnetic"}, "notes_on_the_results": {"notes": ["Within 1.5 eV of the Fermi level the density of states, per eV and atom and averaged over about 0.1 eV, is highest (2.18) at the lower end of that range. Within 1.5 eV of the Fermi level it is lowest (0.36) at −0.20 eV."]}, "run_times": {"this_property": ["Our DFT code, r²SCAN single point with density of states (10 atoms, 432 k-points, 2,420-point k-mesh for the density of states, spin-polarised): 50 s on 16 vCPUs (AMD EPYC)."]}}